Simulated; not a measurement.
{"formula": "Na2TlSbF6", "space_group": "R3", "property": "spin–orbit splittings at the band edges", "method": {"name": "r²SCAN with spin–orbit coupling", "program": "dft", "known_error": "In our tests on 11 semiconductors with no atom heavier than tellurium, r²SCAN's split-off energies were typically 5% under the measured ones (in Carrier and Wei, arXiv:cond-mat/0403409), while its gaps are usually too narrow, and its spin splittings have had only one test against measurement (Sakano et al., arXiv:1205.3005)."}, "notes": ["The bands, and so the gap, were made self-consistent with spin–orbit coupling, with no atom moved.", "Coordinates of k are in the reciprocal axes of the conventional cell.", "The remaining notes are on the crystal's structure and ground state.", "Without spin–orbit coupling, the gap in r²SCAN of a halide of Tl or Pb is typically about 10% too narrow.", "With spin–orbit coupling a gap in r²SCAN is usually too narrow, so it needn't be nearer the real one than the gap without."], "caution": "The crystal's structure or ground state is in some doubt; see the notes after the results.", "values": {"r²SCAN_gap_without_the_coupling_eV": 4.58, "r²SCAN_gap_with_the_coupling_eV": 4.43, "valence_top_at": "near k = (0, 0, 0.62)", "conduction_bottom_at": "near k = (0.02, 0.49, 0.94)", "valence_spin_splitting_meV": 4, "conduction_spin_splitting_meV": 15, "conduction_spin_splitting_coefficient_α_eV_Å": 0.26}, "structure": {"cell": {"a": 6.194, "c": 14.801}, "sites": [["Na", "3a", 0, 0, 0], ["Na", "3a", 0, 0, 0.4799], ["Tl", "3a", 0, 0, 0.2486], ["Sb", "3a", 0, 0, 0.6993], ["F", "9b", -0.0344, 0.3495, 0.7261], ["F", "9b", 0.0564, 0.7925, 0.6039]], "relaxed_in": "r²SCAN", "starting_structure": "a calculated one from the Alexandria database"}, "ground_state": {"method": "r²SCAN", "program": "dft", "energy_above_hull_meV_per_atom": 39, "magnetic_order": "none"}, "notes_on_the_results": {"notes": ["Without the coupling, neither edge is a threefold level that lies clear of the other bands, so no split-off energy is given.", "Spins at the valence edge: the band's two branches lie 3.6 meV apart. The edge is a valley away from the k-points at which time reversal makes them meet, so it has no linear coefficient.", "Spins at the conduction edge: the band's two branches lie 15 meV apart. The edge lies 0.034 Å⁻¹ from the zone-boundary point k = (0, 0.5, 1), where time reversal makes them meet, and 3.3 meV lower than the band there. Near that point they part by 2αk, with a linear coefficient α of 0.26 eV Å roughly along [1 −3 −2], 0.11 roughly along [3 0 1], and next to nothing at right angles to both. The spins mix Rashba's pattern with a radial one. Their component along any one axis makes up at most 83% of their squared length, with each direction of k weighted by its splitting squared. The points that are equivalent to it, or nearly, have other axes, and over them all the share is 51%. Rashba's pattern makes up 25% of the spins' squared length, with the same weights.", "The remaining notes are on the crystal's structure and ground state.", "The crystal's relaxation moved far from the starting structure."]}, "run_times": {"this_property": ["r²SCAN+SOC single point with band energies (10 atoms, 4×4×4 k-mesh, with a search for the band edges over many further k-points): 24 s on 16 vCPUs (Intel Xeon)."]}}